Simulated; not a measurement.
{"formula": "C15H9BF2O3", "space_group": "P-1", "property": "relaxed structure and formation energy", "method": {"name": "r²SCAN+rVV10", "program": "dft", "known_error": "On molecular and organic crystals with hydrogen in our tests, none with a Hubbard U, it put 14 formation energies 0.1 eV per atom below their measured enthalpies, and made volumes 5% too small, on average. Its competing phases and elements may have used any of our builds. Put on one zero, their energies agreed within 0.13 meV per atom in nine of ten, but about one magnetic run in fifty ended in another state."}, "notes": ["The hull is built from a list of measured and predicted phases of these elements, in the same method. Most of those were relaxed by a learned potential and then loosely by DFT, which in a few left the potential's cell as it was.", "The formation energy leaves out zero-point energy, which matters with so much hydrogen.", "The cohesive energy is relative to free atoms, and not to free molecules.", "An organic compound can lie far above the hull and still keep, since its bonds change only over high barriers.", "The groups are judged by their atoms' distances, and leave out bonds to metals.", "A label such as C1 counts that element's sites, in the structure's order.", "The formation energy is relative to graphite, H₂ molecules, α-rhombohedral B, O₂ molecules and F₂ molecules.", "Our list of phases has no other structure of this formula, so none was compared."], "caution": "Some of these results are doubtful; see the notes after them.", "structure": {"cell": {"a": 6.972, "b": 9.568, "c": 9.647, "alpha": 74.39, "beta": 78.14, "gamma": 71.69}, "sites": [["C", "2i", 0.006, 0.3522, 0.4083], ["C", "2i", 0.0438, 0.1984, 0.4174], ["C", "2i", 0.0721, 0.4438, 0.2818], ["C", "2i", 0.146, 0.1365, 0.2987], ["C", "2i", 0.1744, 0.3824, 0.1609], ["C", "2i", 0.2094, 0.2274, 0.1705], ["C", "2i", 0.2202, 0.8744, 0.95], ["C", "2i", 0.2432, 0.4782, 0.0286], ["C", "2i", 0.2585, 0.731, 0.9246], ["C", "2i", 0.2593, 0.9885, 0.8349], ["C", "2i", 0.334, 0.4402, 0.8977], ["C", "2i", 0.3382, 0.9612, 0.6954], ["C", "2i", 0.3435, 0.7009, 0.7866], ["C", "2i", 0.3844, 0.5499, 0.7768], ["C", "2i", 0.382, 0.8187, 0.671], ["H", "2i", 0.0086, 0.8718, 0.4829], ["H", "2i", 0.0418, 0.5634, 0.2751], ["H", "2i", 0.0788, 0.599, 0.5007], ["H", "2i", 0.1781, 0.0166, 0.3053], ["H", "2i", 0.1621, 0.8927, 0.0587], ["H", "2i", 0.2302, 0.1012, 0.8521], ["H", "2i", 0.29, 0.1787, 0.0788], ["H", "2i", 0.3658, 0.0538, 0.6082], ["H", "2i", 0.4466, 0.793, 0.5656], ["B", "2i", 0.4743, 0.3269, 0.7058], ["O", "2i", 0.2111, 0.623, 0.0382], ["O", "2i", 0.3828, 0.3067, 0.8627], ["O", "2i", 0.4671, 0.494, 0.6637], ["F", "2i", 0.3266, 0.7598, 0.31], ["F", "2i", 0.3565, 0.2978, 0.6248]], "relaxed_in": "r²SCAN+rVV10", "before_relaxation": {"source": "a measured one from the Crystallography Open Database", "space_group": "P-1", "cell": {"a": 7.197, "b": 9.705, "c": 9.999, "alpha": 74.31, "beta": 75.93, "gamma": 71.3}, "sites": [["C", "2i", 0.0071, 0.3541, 0.3983], ["C", "2i", 0.0389, 0.2066, 0.4077], ["C", "2i", 0.0722, 0.4436, 0.2748], ["C", "2i", 0.1364, 0.1441, 0.2946], ["C", "2i", 0.1714, 0.3815, 0.1585], ["C", "2i", 0.201, 0.231, 0.1686], ["C", "2i", 0.2191, 0.8639, 0.9443], ["C", "2i", 0.2432, 0.4735, 0.0263], ["C", "2i", 0.2586, 0.7227, 0.921], ["C", "2i", 0.2639, 0.9731, 0.8325], ["C", "2i", 0.3379, 0.4333, 0.8996], ["C", "2i", 0.3484, 0.9446, 0.6983], ["C", "2i", 0.3501, 0.6903, 0.789], ["C", "2i", 0.3902, 0.5404, 0.7829], ["C", "2i", 0.3933, 0.8038, 0.677], ["H", "2i", 0.0061, 0.8521, 0.5081], ["H", "2i", 0.0499, 0.5447, 0.2694], ["H", "2i", 0.0595, 0.6045, 0.5236], ["H", "2i", 0.1595, 0.0426, 0.3022], ["H", "2i", 0.1636, 0.8844, 0.0334], ["H", "2i", 0.2371, 0.0689, 0.8466], ["H", "2i", 0.2643, 0.1886, 0.0907], ["H", "2i", 0.3739, 0.0212, 0.6237], ["H", "2i", 0.4525, 0.7835, 0.5882], ["B", "2i", 0.4867, 0.3165, 0.7184], ["O", "2i", 0.2079, 0.6167, 0.0341], ["O", "2i", 0.3873, 0.2995, 0.868], ["O", "2i", 0.4773, 0.4817, 0.6743], ["F", "2i", 0.317, 0.7651, 0.2932], ["F", "2i", 0.3869, 0.2814, 0.6401]]}}, "values": {"formation_energy_eV_per_atom": -0.465, "energy_above_hull_meV_per_atom": 206, "cohesive_energy_eV_per_atom": 5.57, "band_gap_eV": 1.98, "gap_is_direct": false, "least_direct_gap_eV": 2.01, "density_g_per_cm3": 1.63, "volume_Å3_per_atom": 9.72, "magnetic_order": "none", "covalent_groups_of_non_metals_per_formula_unit": {"C15H9BF2O3": 1}, "dimensions_of_bonding": 0, "is_polar": false, "nearest_neighbours_Å": {"C–H": 1.08, "C–O": 1.29, "B–F": 1.37, "C–C": 1.37}, "neighbours": {"C1, C2, C3, C4, C6, C7, C10, C12 and C15": "1 H at 1.08 Å and 2 C at 1.37 to 1.41 Å (C–C–C 118 to 121°)", "C5 and C13": "3 C at 1.41 to 1.45 Å", "C8, C9, C11 and C14": "1 O at 1.29 to 1.36 Å and 2 C at 1.38 to 1.45 Å", "H1, H2, H3, H4, H5, H6, H7, H8 and H9": "1 C at 1.08 Å", "B": "2 F at 1.37 and 1.38 Å and 2 O at 1.50 and 1.53 Å", "O1": "2 C at 1.35 and 1.36 Å (123° apart)", "O2 and O3": "1 C at 1.29 to 1.33 Å and 1 B at 1.50 to 1.53 Å (C–O–B 107°)", "F1 and F2": "1 B at 1.37 to 1.38 Å"}, "lowest_mixture_of_other_formulas": [{"formula": "C", "share_of_atoms": 0.467}, {"formula": "H2BOF3·H2O", "space_group": "P2_1/c", "share_of_atoms": 0.222, "formation_energy_eV_per_atom": -1.934, "structure_is_from": "the Materials Project"}, {"formula": "CH4", "space_group": "I-43m", "share_of_atoms": 0.167, "formation_energy_eV_per_atom": -0.258, "structure_is_from": "the Materials Project"}, {"formula": "H3BO3", "space_group": "P3_2", "share_of_atoms": 0.078, "formation_energy_eV_per_atom": -1.633, "structure_is_from": "the Materials Project"}, {"formula": "H2O", "space_group": "R-3", "share_of_atoms": 0.067, "formation_energy_eV_per_atom": -1.067, "structure_is_from": "the Materials Project"}], "energy_above_that_mixture_meV_per_atom": 206}, "measured": ["Measured at 295 K: a = 7.197 Å, b = 9.705 Å, c = 9.999 Å, α = 74.31°, β = 75.93° and γ = 71.30° (Wera et al., Acta Crystallographica E, 2010; COD 2228486). The relaxed volume is 7.0% smaller. In the measured cell, the relaxed fractional coordinates put the farthest atom 0.32 Å from its measured place."], "notes_on_the_results": {"notes": ["DFT reaches this structure both by itself and after a learned potential has taken the relaxation's first steps. No distortion of lower symmetry was looked for, except any that an order of spins or orbitals brings, so the crystal may be unstable against one.", "Its volume ends 7% smaller than in the measured structure from which it began. The calculation leaves out thermal and zero-point expansion.", "The strongest bonds, judged by their lengths, form separate C₁₅H₉BO₃F₂ groups, and the shortest contact between those is H–F at 2.26 Å. Between atoms other than H it is O–O at 3.07 Å.", "No moments survive from a start with parallel spins.", "The band gap is indirect, from the zone-boundary point k = (0.5, 0.5, 0) to the zone-boundary point k = (0.5, 0.5, 0.5). The least direct gap lies at the zone-boundary point k = (0.5, 0.5, 0.5). Here k is in the reciprocal axes of the conventional cell.", "In our tests on crystals of molecules, so narrow a gap in r²SCAN+rVV10 was typically 25 to 40% narrower than HSE06's, which may itself be too narrow."]}, "run_times": {"relaxation_and_ground_state": ["The learned potential PET-MAD, first guess at the structure, which DFT may not use (60 atoms): 27 s on 4 vCPUs (Intel Xeon).", "r²SCAN+rVV10 single point, 2 runs (60 atoms, 18 k-points, spin-polarised): 25 s each on 16 vCPUs (Intel Xeon).", "r²SCAN+rVV10 relaxation, 5 runs (60 atoms): from 11 s (12 k-points, 5 steps) to 42 s (18 k-points, 15 steps) on 16 vCPUs (Intel Xeon), summing to 2.0 min.", "r²SCAN+rVV10 single point with band energies, 3 runs (60 atoms, 18 k-points): from 10 s (bands at 15 k-points) to 23 s (bands at 78 k-points) on 16 vCPUs, summing to 48 s.", "Together these used 60 vCPU-minutes."]}}